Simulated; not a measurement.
{"formula": "BaSc4Si5O17", "space_group": "P2_1/m", "property": "spin–orbit splittings at the band edges", "method": {"name": "r²SCAN with spin–orbit coupling", "program": "dft", "known_error": "In our tests on 11 semiconductors with no atom heavier than tellurium, r²SCAN's split-off energies were typically 5% under the measured ones (in Carrier and Wei, arXiv:cond-mat/0403409), while its gaps are usually too narrow, and its spin splittings have had only one test against measurement (Sakano et al., arXiv:1205.3005)."}, "notes": ["The bands, and so the gap, were made self-consistent with spin–orbit coupling, with no atom moved.", "The crystal has an inversion, which with time reversal keeps every level twofold, so no band's spins are split.", "Coordinates of k are in the reciprocal axes of the conventional cell.", "The remaining notes are on the crystal's structure and ground state.", "The gap in r²SCAN is typically 20 to 30% too narrow, by our tests."], "values": {"r²SCAN_gap_without_the_coupling_eV": 5.01, "r²SCAN_gap_with_the_coupling_eV": 5.01, "valence_top_at": "near k = (0.13, 0, 0.12)", "conduction_bottom_at": "zone-boundary point k = (0.5, 0, −0.5)", "valence_spin_splitting_meV": 0, "valence_spin_splitting_coefficient_α_eV_Å": 0, "conduction_spin_splitting_meV": 0, "conduction_spin_splitting_coefficient_α_eV_Å": 0}, "structure": {"cell": {"a": 5.311, "b": 19.442, "c": 6.601, "beta": 107.36}, "sites": [["Ba", "2e", 0.2332, 0.25, 0.3081], ["Sc", "4f", 0.3062, 0.0372, 0.6131], ["Sc", "4f", 0.3615, 0.6597, 0.0348], ["Si", "2e", 0.0568, 0.25, 0.7724], ["Si", "4f", 0.1976, 0.063, 0.0885], ["Si", "4f", 0.2343, 0.6319, 0.5065], ["O", "2a", 0, 0, 0], ["O", "2e", 0.3616, 0.25, 0.9154], ["O", "2e", 0.8431, 0.25, 0.9033], ["O", "4f", 0.0145, 0.1833, 0.616], ["O", "4f", 0.0251, 0.1303, 0.0968], ["O", "4f", 0.0898, 0.5596, 0.5221], ["O", "4f", 0.3743, 0.0746, 0.9253], ["O", "4f", 0.3768, 0.6687, 0.73], ["O", "4f", 0.386, 0.036, 0.3191], ["O", "4f", 0.4296, 0.6274, 0.3568]], "relaxed_in": "r²SCAN", "starting_structure": "a guess, made by putting other elements into another crystal's structure, and relaxing or resizing it with learned potentials"}, "ground_state": {"method": "r²SCAN", "program": "dft", "energy_above_hull_meV_per_atom": 0, "magnetic_order": "none"}, "notes_on_the_results": {"notes": ["Without the coupling, neither edge is a threefold level that lies clear of the other bands, so no split-off energy is given."]}, "run_times": {"this_property": ["r²SCAN+SOC single point with band energies (54 atoms, 20 k-points, with a search for the band edges over many further k-points): 72 s on 16 vCPUs (AMD EPYC)."]}}